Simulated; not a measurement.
{"formula": "Ca3N2", "space_group": "Pbcn", "property": "orbital make-up of the electronic states", "method": {"name": "r²SCAN, with Löwdin's projections of the states", "program": "our DFT code", "known_error": "In our tests on 61 crystals, our DFT code and VASP agreed within 0.05 eV on a centre and 1 point on a share nine times in ten, but another choice of orbitals often changes a share by 10 to 60% of itself, and typically moves a centre by 0.1 eV, or by 0.3 for an early metal's d and 0.7 for a metal's p."}, "notes": ["Our DFT code projects the states on free atoms' orbitals, made orthogonal by Löwdin's method, and our own script averages over energy, so counts and shares are approximate.", "A shell's centre is the mean energy of the middle 80% of its filled states, over all its element's atoms, and its marks are the means around their 10% and 90% points. Its count includes its share of the bonds, so a formally empty shell has one too.", "What a shell has below the lowest energy that is counted, as in the 2s bands of N, O and F, is left out, so its count can be short.", "Energies are from the valence-band top, and states are counted down to −12 eV. A shell may have gaps between its marks, so its centre is a mean and needn't be a level. Weight in a distant band can pull a mark far out, and the centre too.", "The shares of the highest filled and the lowest empty state are means over any states that are degenerate with them. Those within 0.3 eV can differ, since a flatter band nearby can outweigh that state.", "The empty d shell of Ca is projected on for the shares, and not for the counts.", "The d shell of Ca is wide enough to take in part of the neighbours' states, so its weight in the filled states can be too high.", "The remaining notes are on the crystal's structure and ground state.", "The gap in r²SCAN is typically 20 to 30% too narrow, by our tests."], "caution": "Some of these results are doubtful; see the notes after them.", "values": {"filled_shells": {"N 2p": {"electrons_per_atom": 4.9, "centre_eV": -0.72, "lower_mark_eV": -1.6, "upper_mark_eV": -0.2}}, "shares_within_0.3_eV_of_the_valence_band_top_percent": {"N 2p": 81, "Ca 3d": 16, "the rest": 4}, "shares_within_0.3_eV_of_the_conduction_band_bottom_percent": {"Ca 3d": 16, "N 2p": 8, "the rest": 76}, "shares_of_the_highest_filled_state_percent": {"N 2p": 85, "Ca 3d": 12, "the rest": 3}, "shares_of_the_lowest_empty_state_percent": {"Ca 3d": 15, "N 2p": 4, "the rest": 82}}, "structure": {"cell": {"a": 8.899, "b": 6.178, "c": 6.322}, "sites": [["Ca", "4c", 0, 0.0442, 0.25], ["Ca", "8d", 0.1526, 0.3934, 0.6052], ["N", "8d", 0.1121, 0.2473, 0.9687]], "relaxed_in": "r²SCAN", "starting_structure": "a calculated one from the Alexandria database"}, "ground_state": {"method": "r²SCAN", "program": "our DFT code", "energy_above_hull_meV_per_atom": 32, "magnetic_order": "none"}, "notes_on_the_results": {"notes": ["The rest of the states lies in shells that aren't named, such as most elements' outer s, or in no orbital, as between the atoms. At the conduction-band bottom it is so large that the named shells are a poor description. Most metals' empty p shells aren't projected on, so their neighbours' counts and shares take in part of that weight.", "The remaining notes are on the crystal's structure and ground state.", "The crystal lies 32 meV per atom above another structure of this formula, one from the Materials Project in space group Ia-3."]}, "run_times": {"this_property": ["Our DFT code, r²SCAN single point with density of states, 2 runs (20 atoms, 48 k-points, 567-point k-mesh for the density of states): 26 to 28 s each on 16 vCPUs (AMD EPYC).", "Of these, the runs added for the analysis of the shells (methods run: r²SCAN) used 6.9 vCPU-minutes.", "Of these, the runs added for the analysis of the band edges (methods run: r²SCAN) used 7.5 vCPU-minutes.", "A calculation may also rest on runs that weren't added for it."]}}